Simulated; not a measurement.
{"formula": "YIr", "space_group": "Pm-3m", "property": "relaxed structure and ground state", "method": {"name": "LDA", "program": "dft", "in_general": "The crystal is relaxed with density functional theory in a plane-wave PAW code, using LDA, the local density approximation, with spin. DFT starts from a learned potential's guess (PET-MAD or PET-OMat) where that lies near the starting structure, and from the starting structure too where the guess goes far. A few collinear magnetic orders are tried wherever a moment survives, and the relaxation keeps the starting symmetry unless such an order lowers it. All this is at 0 K, for perfectly ordered crystals, without zero-point energy, spin–orbit coupling, a Hubbard U or long-range dispersion forces.", "caveats": ["Its PAW files were made for PBE, and in tests two programs' LDA formation energies typically differed by 0.01 eV per atom, and by 0.02 in oxides."]}, "values": {"volume_Å3_per_atom": 18.93, "density_g_per_cm3": 12.33, "formation_energy_eV_per_atom": -0.787, "band_gap_eV": 0.0, "magnetic_order": "none"}, "structure": {"cell": {"a": 3.358}, "sites": [["Y", "1a", 0, 0, 0], ["Ir", "1b", 0.5, 0.5, 0.5]], "relaxed_in": "LDA", "starting_structure": "a measured one from the Crystallography Open Database", "before_relaxation": {"space_group": "Pm-3m", "cell": {"a": 3.4}, "sites": [["Y", "1a", 0, 0, 0], ["Ir", "1b", 0.5, 0.5, 0.5]]}}, "measured": ["Measured at an unlisted temperature: a = 3.400 Å (Zeitschrift für Metallkunde 80, 192, 1989; COD 1523282). The relaxed volume is 3.7% smaller."], "notes_on_the_results": {"notes": ["Relaxed YIr: space group Pm-3m, 2 atoms in the primitive cell, 18.93 Å³ per atom, 12.33 g/cm³", "Neighbours: Y has 8 Ir at 2.91 Å and 6 Y at 3.36 Å. Ir has 8 Y at 2.91 Å and 6 Ir at 3.36 Å.", "Formation energy: −0.787 eV per atom, from hcp Y (space group P6_3/mmc) and fcc Ir (space group Fm-3m).", "Magnetism: no moments. No lower state came from starting with parallel spins.", "Band gap (LDA): none, so it is a metal. The density of states at the Fermi level, averaged over about 0.1 eV, is 0.42 per eV per atom."]}, "run_times": {"this_calculation": ["LDA single point, 4 runs (2 atoms): from 3 s (256 k-points, spin-polarised) to 6 s (1,458 k-points, spin-polarised, light settings) on 4 vCPUs (Intel Xeon), summing to 18 s.", "LDA relaxation, 2 runs (2 atoms, 4 steps): 6 s (2,916 k-points) and 7 s (5,488 k-points) on 4 vCPUs (Intel Xeon).", "LDA single point with band energies (2 atoms, 1,372 k-points, bands at 204 k-points): 8 s on 4 vCPUs (Intel Xeon).", "Together these used 2.6 vCPU-minutes."]}}